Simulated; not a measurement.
{"formula": "HfC", "space_group": "Fm-3m", "property": "the elastic constants, and the bulk, shear and Young's moduli", "method": {"name": "small strains, starting from the crystal as relaxed in vdW-DF3-opt2", "program": "VASP 6.6.1", "run_in": "vdW-DF3-opt2", "as_run": ["VASP strained the relaxed crystal, in vdW-DF3-opt2."], "in_general": "The cell is strained slightly along each independent direction, its atoms are relaxed, and the elastic constants are read from the stresses, in the ground state's own method and magnetic order. The moduli are Hill's means for a dense polycrystal at 0 K. They say how a perfect crystal gives at first, and nothing of when it yields or breaks. Our DFT code, VASP or ABINIT gives the forces and stresses, and our own scripts fit the constants to them. Outside our DFT code they also relax the atoms, and they correct VASP's stress for its cutoff."}, "notes": ["VASP strained the relaxed crystal, in vdW-DF3-opt2."], "structure": {"cell": {"a": 4.63}, "sites": [["Hf", "4a", 0, 0, 0], ["C", "4b", 0.5, 0.5, 0.5]], "relaxed_in": "vdW-DF3-opt2", "starting_structure": "a calculated one from the Materials Project"}, "values": {"bulk_modulus_in_GPa": 250, "shear_modulus_in_GPa": 188, "Young's_modulus_in_GPa": 451}, "notes_on_the_results": {"notes": ["Elastic constants in GPa (atoms relaxed under strains of about 2%): C₁₁ = 539, C₁₂ = 105, C₄₄ = 171.", "A polycrystal, by Hill's mean: bulk modulus 250 GPa, shear modulus 188 GPa, Young's modulus 451 GPa, Poisson's ratio 0.20."]}, "run_times": {"this_calculation": ["The learned potential PET-OMat, finite-difference Hessian to precondition DFT's relaxation, 2 runs (2 atoms): 1 s each on 4 vCPUs (AMD EPYC).", "VASP, vdW-DF3-opt2 relaxation in a fixed cell for the elastic constants, 2 runs (2 atoms, 25×25×25 k-mesh, 1 step): 81 to 82 s each on 16 vCPUs.", "Together these used 44 vCPU-minutes."]}}